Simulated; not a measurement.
{"formula": "YNbNi", "space_group": "Pmmn", "property": "optical response and colour of a metal", "method": {"name": "r²SCAN", "program": "dft", "known_error": "In our tests on 21 metals, its reflectance near 633 nm missed the measured one by 4 percentage points in the median, but by 19 to 28 in copper, TiN and AuAl₂, and in an earlier test by 38 in VN."}, "notes": ["The spectrum is that of independent particles, without local fields or spin–orbit coupling. The free electrons' damping isn't calculated, but taken as 0.1 eV. The transitions between bands are smeared by 0.1 eV, and their lifetimes, which would smooth peaks and dips, are left out.", "A reflectance is a flat surface's at normal incidence, and the colour is that of its mirror reflection in daylight. They and ε are means over polarisations. The film is free-standing and has that mean ε, and the sunlight is AM1.5G. The sphere is far smaller than the wavelength, and a value for a range is a mean over photon energy. The dip is the lowest clear local minimum from 390 to 750 nm, and its place is only rough.", "The lowest plasmon is taken as the first energy at which ε₁ rises through zero with an ε₂ under 2, or under 5 if that zero is sharp. The strongest peak of energy loss can lie far higher. Over 8 eV ε₁ often grazes zero, so the plasmon can be many eV wide, and another zero could have counted. Its energy hasn't been tested against measurement."], "values": {"unscreened_plasma_energy_of_free_electrons_eV": 3.19, "least_unscreened_plasma_energy_over_polarisations_eV": 1.69, "polarisation_of_plasmon_and_onset": "along a", "lowest_plasmon_eV": 14.15, "interband_onset_eV": null, "reflectance_percent": {"450 nm": 52, "550 nm": 58, "633 nm": 60, "650 nm": 61}, "permittivity_at_633_nm": {"ε1": -5.2, "ε2": 23}, "dip_in_reflectance": {"wavelength_nm": 460, "reflectance_percent": 52}, "interband_ε2": {"0.5 eV": 70, "0.75 eV": 55, "1 eV": 60, "1.25 eV": 44, "1.5 eV": 33, "2 eV": 22, "3 eV": 17, "5 eV": 7.5}, "plasmonic_quality_−ε1/ε2_at_633_nm": 0.23, "colour_CIELAB": {"L*": 81, "a*": -1, "b*": 5, "C*": 6}, "sunlight_absorbed_by_an_opaque_piece_percent": 38, "daylight_through_a_10_nm_film_percent": 22, "width_of_hyperbolic_range_eV": 0.0, "absorption_of_a_small_sphere_in_water_um2_per_um3": {"400 to 700 nm": 14, "700 to 1350 nm": 3.9}, "mean_interband_ε2_from_800_to_2500_nm": 51}, "structure": {"origin_choice": 2, "cell": {"a": 3.364, "b": 4.321, "c": 8.011}, "sites": [["Y", "2a", 0.25, 0.25, 0.152], ["Nb", "2b", 0.25, 0.75, 0.4814], ["Ni", "2a", 0.25, 0.25, 0.758]], "relaxed_in": "r²SCAN", "starting_structure": "a calculated one from the Alexandria database"}, "ground_state": {"method": "r²SCAN", "program": "dft", "energy_above_hull_meV_per_atom": 87, "magnetic_order": "none"}, "notes_on_the_results": {"notes": ["The free electrons' plasma energy is 3.19 eV (4.1 along a, 3.3 along b and 1.7 along c). The plasmon is given for light polarised along a, where the crystal conducts best. That polarisation's ε₁ first rises through zero at 0.69 eV, but with an ε₂ of 53 that is too damped to count as a plasmon. The lowest zero that is sharp, or has little loss, is the plasmon at 14.15 eV.", "For light polarised along a, the ε₂ of the transitions between bands is already over 1 at 0.3 eV, the lowest energy that is looked at, so no onset is given. A clear window, in which it stays under 1 just above the plasmon, is looked for only where the plasmon lies under 5 eV.", "At 633 nm, by axis, ε is −7.7 + 26i along a, −8.5 + 23i along b and 0.65 + 19i along c. Depending on the polarisation, it reflects 64% along a, 64% along b and 52% along c, a contrast of 12 points.", "The absorption of a small sphere of it in water has no strong, clear peak between 0.5 and 5 eV, but rises to 69 μm² per μm³ by 5 eV. The sphere's plasmon needs ε₁ near −3.5 and a small ε₂.", "From 1.86 eV to 3.03 eV, ε₁ is negative for one polarisation and positive for another, and that is the widest of several such stretches. But to count as hyperbolic it has to be larger in size than ε₂ in both, and no such range is 0.05 eV wide. Within that stretch it comes nearest at 2.88 eV, where ε is −5.6 + 16i along a, 0.09 + 17i along b and 3.6 + 16i along c."]}, "run_times": {"this_property": ["r²SCAN single point with independent-particle optics (6 atoms, 504 k-points, 252-point k-mesh for the optics, 108 bands, k·p interpolation between the k-points): 39 s on 4 vCPUs (AMD EPYC)."]}}